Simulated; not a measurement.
{"formula": "La2RuZnC", "space_group": "P4/mmm", "property": "relaxed structure and formation energy", "method": {"name": "r²SCAN", "program": "dft", "known_error": "On alloys and other crystals with few anions or none in our tests, it missed measured formation enthalpies by 0.05 eV per atom and volumes by 1.5% on average. Its competing phases and elements may have used any of our builds. Put on one zero, their energies agreed within 0.13 meV per atom in nine of ten, but about one magnetic run in fifty ended in another state."}, "notes": ["A learned potential took the relaxation's first steps, and DFT finished it. No distortion of lower symmetry was looked for, except any that an order of spins or orbitals brings, so the crystal may be unstable against one.", "The hull is built from a list of measured and predicted phases of these elements, in the same method. Most of those were relaxed by a learned potential and then loosely by DFT, which in a few left the potential's cell as it was.", "In our tests the cohesive energies of 22 transition metals missed by 0.4 eV per atom on average, and a compound carries its elements' errors in proportion.", "The states at the Fermi level are averaged over about 0.1 eV.", "Our list of phases has no other structure of this formula, so none was compared."], "structure": {"cell": {"a": 5.336, "c": 3.895}, "sites": [["La", "2e", 0, 0.5, 0.5], ["Ru", "1a", 0, 0, 0], ["Zn", "1c", 0.5, 0.5, 0], ["C", "1b", 0, 0, 0.5]], "relaxed_in": "r²SCAN", "before_relaxation": {"source": "a calculated one from the Alexandria database", "space_group": "P4/mmm", "cell": {"a": 5.33, "c": 3.921}, "sites": [["La", "2e", 0, 0.5, 0.5], ["Ru", "1a", 0, 0, 0], ["Zn", "1c", 0.5, 0.5, 0], ["C", "1b", 0, 0, 0.5]]}}, "values": {"formation_energy_eV_per_atom": -0.321, "energy_above_hull_meV_per_atom": 65, "cohesive_energy_eV_per_atom": 4.97, "band_gap_eV": 0.0, "states_at_fermi_level_per_eV_per_atom": 0.45, "unenhanced_sommerfeld_coefficient_mJ_per_K2_per_mol_of_atoms": 1.05, "density_g_per_cm3": 6.83, "volume_Å3_per_atom": 22.18, "magnetic_order": "none", "dimensions_of_bonding": 3, "is_polar": false, "nearest_neighbours_Å": {"Ru–C": 1.95, "La–C": 2.67, "La–Zn": 3.3}, "neighbours": {"La": "2 C at 2.67 Å (180° apart), 4 Ru at 3.30 Å, 4 Zn at 3.30 Å and 6 La (4 at 3.77 and 2 at 3.89 Å)", "Ru": "2 C at 1.95 Å (180° apart) and 8 La at 3.30 Å", "Zn": "8 La at 3.30 Å", "C": "2 Ru at 1.95 Å (180° apart) and 4 La at 2.67 Å [CRu₂La₄ octahedron]"}, "shortest_distances_of_other_pairs_Å": {"Ru–Zn": 3.77, "Ru–Ru": 3.89, "Zn–Zn": 3.89}, "lowest_mixture_of_other_formulas": [{"formula": "La5Ru3Zn2", "space_group": "I2_13", "share_of_atoms": 0.431, "formation_energy_eV_per_atom": -0.392, "structure_is_by_analogy": true}, {"formula": "La11Ru3C18", "space_group": "R-3", "share_of_atoms": 0.299, "formation_energy_eV_per_atom": -0.375, "structure_is_by_analogy": true}, {"formula": "La2RuZn4", "space_group": "P4/nmm", "share_of_atoms": 0.199, "formation_energy_eV_per_atom": -0.391, "structure_is_by_analogy": true}, {"formula": "La7Ru4C9", "space_group": "C2/m", "share_of_atoms": 0.071, "formation_energy_eV_per_atom": -0.371, "structure_is_by_analogy": true}], "energy_above_that_mixture_meV_per_atom": 65}, "notes_on_the_results": {"notes": ["The formation energy is relative to double hcp La, hcp Ru, hcp Zn and graphite.", "No lower state came from starting with parallel spins."]}, "run_times": {"relaxation_and_ground_state": ["The learned potential PET-MAD, first guess at the structure, which DFT may not use (5 atoms): 12 s on 4 vCPUs (AMD EPYC).", "r²SCAN single point, 5 runs (5 atoms): from 8 s (300 k-points, light settings) to 13 s (784 k-points) on 4 vCPUs (AMD EPYC), summing to 51 s.", "r²SCAN relaxation (5 atoms, 320 k-points, 4 steps): 11 s on 4 vCPUs (AMD EPYC).", "r²SCAN single point with band energies (5 atoms, 384 k-points, bands at 198 k-points): 15 s on 4 vCPUs (AMD EPYC).", "Together these used 5.9 vCPU-minutes."]}}